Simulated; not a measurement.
{"material": "amorphous Sb₁₉S₈₁", "family": "selector and phase-change alloys", "design": {"base": "S", "second": "Sb", "second_percent": 19, "third": null, "third_percent": 0, "fourth": null, "fourth_percent": 0}, "nominal_atomic_percent": {"S": 81.0, "Sb": 19.0}, "method": "One cell of this glass. A learned potential (a NEP) made a melt of about 100 atoms at 1400 K. The DFT code then cooled it on r²SCAN+rVV10's own forces, from 1200 to 300 K at 14 K/ps under 0.3 GPa, at Γ, with large-core PAW datasets, a cutoff of 300 eV, a smearing of 0.15 eV, steps of 7 fs and a loose convergence of the electrons. It then relaxed the atoms and the volume at 0 K, with its usual datasets. One cell's values scatter about the glass's. The load was chosen to bring six trial glasses near their measured densities when a learned potential cooled them. So fast a quench leaves more disorder than a real glass has, and the composition may really crystallise or unmix. The DFT code calculated the cells in r²SCAN+rVV10 at Γ, without spin. A cell counts as relaxed if no force is over 0.15 eV/Å. A learned potential proposes how the ions follow a strain or a field, and directions in which it slides are pinned. That can leave one cell's modulus a fifth too high. The moduli are Voigt's averages, an upper bound. Neighbours are counted within 0.4 Å of the sum of their covalent radii but not across four-membered rings, and their means are over the atoms. The mean bond length averages each kind of bond's median. The formation energy is from the elements' crystals, in the same build and at the same cutoff but on their own k-meshes, with no correction. The electrons' responses are plain r²SCAN's. ε∞ and the Born charges are by perturbation theory, on a shifted 2×2×2 mesh. The spectrum is the DFT code's, of independent electrons on a 2×2×2 mesh, with the empty bands raised by HSE06's shift. Tauc's line is fitted where α is 100,000 to 400,000 per cm. The index is at 1550 nm, from that spectrum alone. The index leaves out the defects' absorption, below the Tauc gap or under 0.25 eV in r²SCAN. From that cut up to the foot of the range of Tauc's fit, or to 0.2 eV above the cut if that is higher, ε₂ is capped by a curve of Tauc's form, (1 − cut/E)², which is scaled to meet the spectrum there, so that ε₂ falls to zero with no step. That shape is a choice. The cut, and the share of ε₂ that the cap keeps, are the whole glass's. A nearly gapless cell's index can be a fifth from the others'. In plain r²SCAN this cell's gap is 1.76 eV at Γ, but 1.62 eV on the spectrum's mesh, so a gap at Γ overstates its band gap.", "check_against_measurements": "None of these values has been checked against measurements.", "atoms_in_the_cell": {"S": 83, "Sb": 20}, "density_g_per_cm3": 2.945, "youngs_modulus_gpa": null, "mean_coordination": 2.194, "mean_bond_length_angstrom": 2.289, "formation_energy_ev_per_atom": -0.055, "static_dielectric_constant": 8.249, "refractive_index": 2.333, "tauc_gap_ev": 2.102, "bulk_modulus_gpa": null, "shear_modulus_gpa": null, "electronic_dielectric_constant": 5.71, "hse06_gap_between_levels_at_gamma_ev": 2.35, "failures": [], "structure_relaxed_by_dft": {"cubic_cell_side_angstrom": 14.217, "positions_angstrom": {"S": [[6.57, 10.804, 13.517], [10.755, 4.498, 7.438], [12.945, 1.852, 8.997], [1.822, 10.699, 6.242], [5.635, 12.379, 7.007], [4.615, 1.036, 5.513], [10.232, 11.161, 12.543], [6.968, 5.529, 0.591], [7.333, 9.452, 7.554], [7.316, 2.003, 2.778], [10.315, 5.232, 10.589], [10.978, 9.362, 5.814], [5.851, 5.808, 11.402], [1.717, 8.473, 10.305], [8.546, 7.76, 12.609], [8.633, 1.95, 1.192], [12.728, 11.92, 0.829], [5.834, 4.59, 6.339], [1.858, 0.543, 2.413], [1.119, 12.96, 13.123], [10.879, 0.443, 6.761], [10.463, 5.168, 0.933], [11.719, 9.381, 7.729], [5.664, 7.956, 5.153], [11.669, 0.19, 12.507], [10.35, 7.414, 5.533], [0.521, 10.506, 7.792], [10.341, 13.181, 9.944], [3.06, 3.699, 12.206], [10.065, 14.001, 3.494], [11.011, 9.445, 2.268], [1.899, 4.687, 9.102], [6.162, 2.446, 12.194], [13.741, 2.391, 7.195], [7.797, 4.139, 9.028], [11.366, 11.66, 10.904], [7.067, 12.672, 2.19], [4.227, 13.279, 5.759], [6.22, 1.242, 8.359], [3.763, 14.033, 2.318], [0.01, 2.398, 10.512], [5.693, 9.103, 10.631], [5.175, 12.904, 10.364], [0.824, 11.183, 4.491], [5.454, 8.719, 7.066], [13.486, 2.867, 1.53], [11.594, 2.16, 13.116], [14.137, 13.033, 4.576], [2.655, 7.252, 11.647], [12.053, 11.191, 2.622], [12.193, 5.237, 11.418], [7.829, 1.245, 11.859], [3.223, 9.692, 13.71], [9.276, 1.663, 6.35], [3.237, 6.194, 8.543], [2.654, 3.698, 0.02], [9.301, 9.927, 1.222], [13.539, 2.531, 13.694], [12.558, 1.192, 2.257], [2.661, 8.346, 2.968], [2.357, 3.352, 5.613], [10.527, 6.09, 8.73], [12.842, 4.485, 4.489], [5.397, 4.671, 1.573], [3.347, 2.082, 6.837], [10.258, 12.715, 6.672], [9.161, 12.429, 8.434], [9.058, 8.552, 10.784], [0.327, 9.761, 11.215], [0.587, 7.614, 0.42], [12.764, 7.214, 11.459], [9.829, 6.097, 2.707], [12.355, 5.873, 0.694], [2.3, 0.391, 12.74], [7.473, 13.722, 12.9], [2.645, 6.806, 6.701], [1.288, 0.334, 4.401], [3.563, 5.335, 0.866], [13.656, 8.716, 7.709], [4.667, 11.763, 8.72], [0.818, 13.221, 9.65], [6.002, 9.238, 2.084], [3.653, 12.018, 1.87]], "Sb": [[13.132, 4.814, 6.91], [7.717, 14.114, 4.084], [8.534, 1.822, 8.784], [10.385, 2.169, 2.968], [2.07, 0.964, 10.316], [10.574, 13.01, 0.041], [1.935, 11.627, 11.181], [4.442, 9.746, 3.908], [12.542, 8.117, 13.805], [11.984, 6.702, 3.761], [7.22, 11.732, 11.299], [1.488, 9.738, 1.265], [7.239, 7.646, 9.299], [4.298, 11.889, 13.703], [7.548, 4.488, 12.538], [6.0, 7.948, 12.775], [1.24, 5.214, 11.451], [5.408, 3.55, 8.606], [7.803, 10.545, 3.095], [3.918, 5.306, 5.105]]}}, "notes_on_the_results": {"why_null": "Values of youngs_modulus_gpa, bulk_modulus_gpa and shear_modulus_gpa that aren't known to be sound are left out."}, "run_times": ["melt and quench on a learned NEP in LAMMPS, and an anneal on PET-MAD-S 1.6, of which only 4 hot melts are used here, 6 runs (97 to 104 atoms): 1,050 to 1,598 s each on 4 vCPUs (AMD EPYC).", "r²SCAN+rVV10 dynamics in the DFT code, for one of a quench's four stages, 16 runs (97 to 104 atoms): 264 to 473 s each on one H100.", "r²SCAN+rVV10 relaxation, 4 runs (97 to 104 atoms): 125 to 486 s each on 8 vCPUs (Intel Xeon).", "r²SCAN optical spectrum and HSE06 levels in the DFT code, 4 runs (97 to 104 atoms): 58 to 155 s each on 16 vCPUs (AMD EPYC, Intel Xeon).", "r²SCAN+rVV10 elastic constants in the DFT code, with the ions' moves proposed by the learned potential PET-MAD-S 1.6, 4 runs (97 to 104 atoms): 154 to 297 s each on 16 vCPUs (AMD EPYC, Intel Xeon).", "r²SCAN response to a field in the DFT code, 4 runs (97 to 104 atoms): 14 to 21 s each on one H100.", "r²SCAN+rVV10 force constants in the DFT code, along moves proposed by the learned potential PET-MAD-S 1.6, 4 runs (97 to 104 atoms): 106 to 226 s each on 16 vCPUs (AMD EPYC, Intel Xeon)."]}